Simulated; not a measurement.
{"series": "the Si 2p line of Si that is bonded to three C and one O at an interface, from that of the 4H-SiC there, by the stack", "what_changes": "the stack, and the atom's own place and strain", "about": "These values are gathered from the members' own records, and the series may have further members that aren't given here. A pair of members is compared in the methods that have both. The methods disagree on it if two put it in opposite orders, each by more than any stated margin, and it's otherwise too close to tell if one is within that margin. Signs are counted likewise. A percentage is null where the mean size is within the margin. Agreement between methods doesn't show that they're right.", "quantities": [{"quantity": "its shift, in eV", "methods_and_checks": ["XPS binding energies by ΔSCF in VASP 6.6.1, with plane waves to 420 eV and PAW potentials, in the screened hybrid HSE06, the meta-GGA r²SCAN and the GGA PBEsol, each self-consistent. A binding energy is the total energy with one core electron taken from one atom, less the ground state's, with the atoms held. The valence electrons relax about the hole. The hole is spherical and has no spin, and the other core electrons are frozen, so there are no multiplets, spin–orbit splittings, satellites or widths. The structures were relaxed beforehand in our DFT code's HSE06. The runs have the one k-point (¼, ¼, ¼). The electron leaves the cell, and the hole's periodic images are removed by this study's own solution of Komsa and Pasquarello's model, with the layers' calculated optical permittivities. That leaves a lone hole at its nearest interface, with the thick layer on each side going on for ever, and with any layer of under 8.5 Å between them as it is. No layer has free carriers. Each binding energy is calculated as a difference from the same line in a gas, and put on an absolute scale by the measured Si 2p at 107.3 eV in SiH₄ (as given in Ozaki, arXiv:1607.05544, 2016). A shift uses no measured value. The valence edge of 4H-SiC is its bulk's, at the layer's middle in the clean stack, in each functional's own bands, and a crystal's includes spin–orbit coupling. Its distance from this cell's last filled level is our DFT code's, with r²SCAN's for PBEsol. A measurement from the Fermi level is higher by that level's height over the edge. Against measurements, this study's HSE06 values (r²SCAN's at metals) were off on average by 0.32 eV (28.4%) in 55 shifts of atoms at interfaces or defects (with the right sign in 50 of the 51 of 0.3 eV or more), 0.33 eV (12.1%) in 16 shifts between layers (with the right sign in 16 of the 16 of 0.3 eV or more) and 0.42 eV (42% of a typical shift of 1 eV) in 38 lines counted from another element's or from a metal's Fermi level. Our marks are 25% with nine right signs in ten for each of the first two groups, and 0.5 eV for the third. By those, the first misses. Without GeO₂'s values, whose miss led us to change Ge's PAW file, the first group was 0.29 eV (26.6%) off, and the first misses. 49 more measured values have no calculated one. A measured peak's assignment to a bonding is itself often inferred, and some were measured on another shell, as Ga's and Ge's 3d. Of the shifts in the first two groups, Si's 36 were 0.20 eV (10.8%) off. As a test of the frozen core, HSE06's shifts between gas molecules were set against all-electron ΔSCF in PySCF: Si 2p was, on average over 5 shifts, 0.26 eV (12%) too large. Each value is one atom's, in one small model, and atoms of one bonding differ by a few tenths of an eV in a glass. The core is frozen but for the hole."], "members": [{"member": "Si1 in a stack of SiO₂ on 4H-SiC(11-20), 0.8 Å into the 4H-SiC from interface 2", "HSE06": 0.58, "r²SCAN": 0.6, "PBEsol": 0.54}, {"member": "Si149 in a stack of Al₂O₃ on 4H-SiC(0001), 0.8 Å into the 4H-SiC from interface 1", "note": "The disorder of so small a cell leaves a built-in field of about 0.9 V/nm in the film, in HSE06, which shifts its levels with depth.", "HSE06": 0.34, "r²SCAN": 0.37, "PBEsol": 0.31}, {"member": "Si167 in a stack of nitrided SiO₂ on the polar faces of 4H-SiC, 0.7 Å into the 4H-SiC from interface 1", "HSE06": 0.5, "r²SCAN": 0.51, "PBEsol": 0.45}, {"member": "Si169 in a stack of SiO₂ on the polar faces of 4H-SiC (model 2), 0.7 Å into the 4H-SiC from interface 1", "note": "The disorder of so small a cell leaves a built-in field of about 0.6 V/nm in the film, in HSE06, which shifts its levels with depth.", "HSE06": 0.64, "r²SCAN": 0.66, "PBEsol": 0.58}, {"member": "Si169 in a stack of SiO₂ on the polar faces of 4H-SiC, 0.7 Å into the 4H-SiC from interface 1", "HSE06": 0.64, "r²SCAN": 0.65, "PBEsol": 0.58}, {"member": "Si176 in a stack of SiO₂ on the polar faces of 4H-SiC (model 4), 0.7 Å into the 4H-SiC from interface 1", "HSE06": 0.62, "r²SCAN": 0.64, "PBEsol": 0.57}, {"member": "Si180 in a stack of SiO₂ on the polar faces of 4H-SiC (model 3), 0.6 Å into the 4H-SiC from interface 1", "HSE06": 0.66, "r²SCAN": 0.66, "PBEsol": 0.59}, {"member": "Si9 in a stack of SiO₂ on 4H-SiC(1-100), 1.2 Å into the 4H-SiC from interface 2", "HSE06": 0.64, "r²SCAN": 0.66, "PBEsol": 0.6}], "agreement": {"margin": 0.1, "all methods": {"on_each_member's_sign": {"agree": 8, "disagree": 0}, "on_each_pair's_order": {"agree": 12, "disagree": 0, "too_close_to_tell": 16}}, "r²SCAN against HSE06": {"on_each_member's_sign": {"agree": 8, "disagree": 0}, "on_each_pair's_order": {"agree": 12, "disagree": 0, "too_close_to_tell": 16}, "mean_difference": 0.0163, "mean_absolute_difference_as_percent_of_the_mean_size": 2.8, "mean_absolute_difference_in_changes_between_members_as_percent_of_their_mean_size": 9.2}, "PBEsol against HSE06": {"on_each_member's_sign": {"agree": 8, "disagree": 0}, "on_each_pair's_order": {"agree": 12, "disagree": 0, "too_close_to_tell": 16}, "mean_difference": -0.05, "mean_absolute_difference_as_percent_of_the_mean_size": 8.7, "mean_absolute_difference_in_changes_between_members_as_percent_of_their_mean_size": 14.0}}}]}